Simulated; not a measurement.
{"formula": "AlI3", "space_group": "P2_1/c", "property": "a calculation that gave no result", "of": "relaxed structure and ground state", "method": {"name": "OFR2", "program": "VASP 6.6.1", "in_general": "The crystal is relaxed with density functional theory in VASP, a plane-wave PAW code, using OFR2, a meta-GGA functional that takes the density's Laplacian in place of the orbitals' kinetic energy, with spin. DFT starts from a learned potential's guess (PET-MAD or PET-OMat) where that lies near the starting structure, and from the starting structure too where the guess goes far. A few collinear magnetic orders are tried wherever a moment survives, and the relaxation keeps the starting symmetry unless such an order lowers it. All this is at 0 K, for perfectly ordered crystals, without zero-point energy, spin–orbit coupling, a Hubbard U or long-range dispersion forces. VASP gives the energies, forces and stresses, and our own optimiser moves the atoms and the cell, with the stress corrected for the finite cutoff. In our tests 14 of 17 magnets with up to four atoms gave a result, for 4 to 38 core-hours each, and most larger ones hadn't after three hours on 16 CPUs. Its stress missed its energy's slope by enough to move the volumes of elemental H, Mn and Fe by 4 to 5%, and its forces on Zr were noisy by up to 0.08 eV/Å. Two elements that it doesn't take here converged in it to energies that seem too low by over 0.1 eV per atom, and a compound could do the same."}, "notes": ["Its times may leave out other runs that it had begun."], "structure": {"relaxed_in": null, "starting_structure": "a measured one from the Crystallography Open Database", "before_relaxation": {"space_group": "P2_1/c", "cell": {"a": 9.591, "b": 6.069, "c": 11.902, "beta": 108.05}, "sites": [["Al", "4e", 0.1947, 0.0019, 0.0485], ["I", "4e", 0.0008, 0.7312, 0.3833], ["I", "4e", 0.3274, 0.2495, 0.4538], ["I", "4e", 0.3295, 0.7448, 0.7094]]}}, "notes_on_the_results": {"notes": ["The electrons did not reach self-consistency."]}, "run_times": {"this_calculation": ["VASP, OFR2 single point (16 atoms, 9 k-points, spin-polarised, light settings): 5.1 min on 4 vCPUs (Intel Xeon).", "The learned potential PET-OMat, finite-difference Hessian to precondition DFT's relaxation (16 atoms): 9 s on 4 vCPUs (Intel Xeon).", "VASP, OFR2 relaxation, with its SCF unconverged, 2 runs (16 atoms, 9 k-points): 42 to 48 min each on 16 vCPUs (AMD EPYC).", "VASP, check of an input that wasn't run, unfinished: 3 s on 16 vCPUs (AMD EPYC).", "Together these used 24 vCPU-hours."]}}